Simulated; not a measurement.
{"material": "amorphous SiO₂/largely crystalline HfO₂ with an oxide layer of 75% Ta and 25% Zr", "family": "dipole layers between amorphous silica and largely crystalline hafnia", "design": {"dopant": "Zr", "codopant": "Ta", "share": 75}, "added_cations_1e14_per_cm2": {"Ta": 5.44, "Zr": 1.81}, "method": "Learned potentials made this structure. NEP89 quenched the two films, and PET-MAD relaxed them, and then, with every mass set to 25 u, melted the middle of the stack at 5000 K, held it at 3200 K for 4.5 ps, cooled it to 1400 K in 9 ps and then to 100 K, and relaxed it. r²SCAN at 500 eV (PAW, Γ point, dipole correction) then relaxed it for up to 12 steps, towards 0.12 eV/Å. Atoms tagged 0 stayed where the potentials put them, and those tagged 2 moved as one body. The undoped stacks' and crystalline oxides' values were calculated beforehand in the DFT code, with the same PAW files. A threshold shift is the vacuum step of a blank, which is the same stack with a layer of HfO₂, less this stack's.", "check_against_measurements": "This method missed its check: for six elements, differences between mean shifts were 0.32 V off, where 0.25 was allowed and predicting no change gives 0.44. That supports a large change's direction, and not its size. The other quantities are unchecked. No measured shift was compared for Zr.", "limits": "There is no silicon channel, gate metal or fixed charge, and the layer was put at the interface by hand. The potentials have no explicit long-range electrostatics. PET-MAD's energies favour large dipoles more than r²SCAN's do, so it probably exaggerates differences between layers. The slab's free faces can set its gap. The melt's height is fixed by an assumed volume for each oxide, which the added thickness mostly repeats.", "note": "This is one small glass. Its step scatters from glass to glass by 0.6 to 1.2 V, depending on the layer, so only the mean of many is a prediction. A state's shares are as the DFT code divides it among the atoms, and another division would give other shares.", "zero_of_the_shifts": "The blank only adds HfO₂ to HfO₂, which should shift nothing, yet its vacuum step lies 0.26 ± 0.05 V from that of the stack with no layer, for an unknown cause. So the zero of these shifts is unsure by about that much, and those from the blank were mostly more negative than the measured ones. This layer's mean shift is negative from the blank and positive from the stack with no layer, so the calculation doesn't show which way it moves a threshold.", "threshold_shift_of_all_cells_V": {"mean": -0.092, "standard_error": 0.071, "cells": 126, "mean_from_the_stack_with_no_layer": 0.18}, "r2SCAN": {"vacuum_step_hafnia_less_silica_eV": -1.686, "slab_gap_eV": 3.915, "highest_filled_state_shares": {"O": 0.94, "Si": 0.0, "Hf": 0.06, "Zr": 0.0, "Ta": 0.0}, "lowest_empty_state_shares": {"O": 0.35, "Si": 0.0, "Hf": 0.19, "Zr": 0.01, "Ta": 0.45}, "threshold_shift_V": 0.659, "largest_force_left_eV_per_angstrom": 0.294, "dopants": {"Ta": {"effective_coordination_number": 4.71, "oxygen_bond_angstrom": 1.912, "share_of_its_oxygens_on_Si": 0.23, "share_of_its_oxygens_on_Hf": 0.54}, "Zr": {"effective_coordination_number": 4.1, "oxygen_bond_angstrom": 2.004, "share_of_its_oxygens_on_Si": 0.33, "share_of_its_oxygens_on_Hf": 0.33}}, "Si_O_Si_bridges": 42, "oxygens_on_one_Si": 12, "O_O_bonds": 0}, "structure_from_the_learned_potentials": {"cell_angstrom": [10.5, 10.5, 30.0], "elements": "O Si O Si O O O O O O Si O Si O O O O Si O Si O O O Si O O Si O O O O Si Si Si O O Si O Si O O O O O O O Si Si Si O Si O Si Si O Si O O O O Si O Si Si O O O O O O Si O O Hf O O O O O O O Hf O O Hf O O Hf Hf Hf Hf O O O O O Hf O O O O O Hf O Hf Hf Hf O Hf O Hf Hf O O O Hf O Hf Hf O O O O Hf O O O O O O Hf O O Hf O O Hf O O Hf Hf O O O O Zr O Ta O O O O O O O O Ta O O Ta O O O O Ta O Ta Ta O O Zr", "tags": "100011000101101101011011100110011111000111001110001001111000010000000100112112122211122211122211212112212121122112112112212212222112221121122211111111111111111111111111111", "positions_angstrom": [[0.154, 1.992, 13.441], [8.499, 0.38, 6.672], [6.005, 5.307, 8.264], [9.253, 5.872, 7.207], [7.661, 2.388, 12.05], [7.185, 3.663, 9.807], [2.183, 1.842, 8.453], [8.112, 10.235, 8.115], [0.698, 2.908, 6.533], [6.373, 8.934, 9.635], [9.8, 2.844, 7.38], [9.801, 8.66, 10.434], [1.005, 2.228, 9.55], [5.594, 0.103, 7.646], [3.312, 2.948, 14.532], [9.222, 4.226, 11.383], [1.512, 9.627, 8.122], [9.611, 9.307, 11.918], [10.091, 1.973, 8.716], [9.351, 7.163, 10.024], [4.707, 4.254, 10.371], [7.318, 10.379, 5.66], [6.717, 0.985, 9.989], [5.215, 5.264, 11.576], [8.516, 10.478, 11.734], [7.854, 5.862, 6.375], [1.434, 7.113, 6.358], [1.133, 1.403, 10.925], [2.802, 8.317, 10.097], [1.994, 0.681, 6.092], [9.397, 4.352, 7.746], [1.072, 0.987, 12.485], [0.219, 4.72, 11.116], [3.318, 1.35, 14.491], [0.056, 6.204, 10.512], [6.005, 0.514, 12.467], [5.011, 2.874, 6.457], [5.503, 6.865, 6.157], [4.252, 7.87, 6.165], [9.323, 8.107, 12.947], [2.534, 0.901, 13.154], [1.017, 3.787, 10.048], [9.069, 6.907, 8.471], [4.816, 9.271, 5.449], [0.45, 10.01, 12.504], [5.215, 6.789, 10.884], [7.701, 3.804, 11.321], [2.5, 8.381, 8.513], [2.096, 2.129, 6.848], [8.59, 2.023, 6.65], [6.563, 7.83, 10.818], [5.71, 4.23, 5.876], [5.738, 3.947, 9.141], [1.066, 5.928, 13.712], [7.859, 6.883, 10.61], [7.218, 0.925, 11.546], [1.691, 7.193, 12.913], [1.685, 7.072, 7.978], [0.053, 6.23, 6.239], [9.991, 10.393, 6.366], [1.025, 9.971, 6.592], [6.68, 4.837, 12.06], [6.66, 10.376, 8.828], [6.28, 5.552, 6.664], [3.852, 8.416, 7.632], [5.303, 1.534, 5.575], [3.381, 3.003, 6.423], [5.571, 2.79, 8.002], [1.128, 8.597, 5.763], [7.616, 8.36, 17.68], [5.718, 0.02, 6.023], [2.946, 6.941, 5.672], [0.938, 5.533, 20.857], [5.933, 9.543, 13.758], [6.315, 9.213, 22.731], [4.61, 3.916, 16.648], [9.487, 4.875, 18.932], [6.312, 3.966, 22.732], [7.944, 2.11, 15.113], [8.065, 3.64, 24.543], [8.065, 8.892, 24.544], [4.563, 5.081, 23.026], [2.119, 2.849, 17.204], [1.028, 0.038, 20.841], [1.339, 1.0, 17.62], [9.814, 9.215, 22.728], [1.071, 1.198, 24.491], [8.063, 10.329, 23.018], [0.798, 4.203, 17.998], [3.921, 3.01, 18.261], [6.072, 6.777, 20.496], [9.817, 1.24, 22.537], [4.565, 1.198, 24.49], [2.811, 3.968, 22.733], [10.449, 0.914, 16.127], [8.169, 0.025, 20.91], [4.565, 10.328, 23.019], [7.855, 7.859, 20.424], [1.062, 3.638, 24.551], [6.318, 5.983, 18.646], [1.16, 6.142, 17.462], [6.314, 6.491, 22.541], [2.813, 7.744, 24.122], [7.858, 5.285, 20.87], [2.813, 2.491, 24.118], [4.457, 10.423, 16.733], [9.814, 2.494, 24.119], [4.515, 8.929, 18.119], [3.38, 9.433, 19.63], [1.059, 8.891, 24.545], [1.064, 5.079, 23.025], [9.584, 6.316, 20.411], [2.688, 0.624, 15.87], [2.816, 1.244, 22.531], [4.692, 0.037, 20.815], [2.873, 6.126, 20.41], [4.56, 3.638, 24.546], [7.483, 4.107, 19.142], [6.374, 1.222, 20.388], [9.817, 3.963, 22.732], [8.057, 1.201, 24.488], [2.108, 7.714, 19.457], [1.07, 6.451, 24.495], [1.063, 10.331, 23.018], [4.373, 7.79, 20.486], [2.818, 6.494, 22.538], [2.812, 9.219, 22.736], [9.813, 6.49, 22.541], [8.066, 6.45, 24.496], [9.942, 7.836, 19.114], [9.964, 1.152, 20.385], [6.312, 1.241, 22.532], [4.565, 8.888, 24.544], [6.315, 7.742, 24.123], [6.736, 0.003, 18.867], [0.431, 2.33, 18.998], [9.814, 7.746, 24.12], [4.668, 5.287, 20.93], [1.84, 9.525, 17.84], [6.312, 2.493, 24.116], [8.066, 5.08, 23.023], [4.564, 6.448, 24.5], [5.452, 8.948, 15.766], [8.139, 2.462, 20.063], [4.123, 8.808, 13.128], [6.099, 7.282, 16.777], [5.499, 1.599, 17.046], [0.773, 7.917, 17.797], [4.163, 5.506, 12.792], [2.739, 4.501, 19.062], [3.346, 0.95, 18.512], [6.626, 8.374, 12.302], [2.228, 5.392, 14.739], [7.372, 3.807, 17.157], [10.206, 6.272, 14.483], [7.844, 9.337, 14.647], [4.027, 4.774, 14.804], [10.297, 3.681, 16.218], [5.821, 3.923, 14.454], [8.963, 7.839, 14.832], [5.634, 2.938, 19.479], [0.947, 4.756, 12.556], [4.686, 6.272, 15.713], [4.814, 0.719, 14.706], [6.353, 2.912, 15.921], [10.213, 8.329, 16.28], [9.814, 2.28, 15.127], [8.193, 9.323, 19.123], [9.7, 10.462, 18.719], [7.557, 6.77, 15.496], [3.302, 7.635, 11.929]]}, "structure_after_r2SCAN": {"cell_angstrom": [10.5, 10.5, 30.0], "elements": "O Si O Si O O O O O O Si O Si O O O O Si O Si O O O Si O O Si O O O O Si Si Si O O Si O Si O O O O O O O Si Si Si O Si O Si Si O Si O O O O Si O Si Si O O O O O O Si O O Hf O O O O O O O Hf O O Hf O O Hf Hf Hf Hf O O O O O Hf O O O O O Hf O Hf Hf Hf O Hf O Hf Hf O O O Hf O Hf Hf O O O O Hf O O O O O O Hf O O Hf O O Hf O O Hf Hf O O O O Zr O Ta O O O O O O O O Ta O O Ta O O O O Ta O Ta Ta O O Zr", "tags": "100011000101101101011011100110011111000111001110001001111000010000000100112112122211122211122211212112212121122112112112212212222112221121122211111111111111111111111111111", "positions_angstrom": [[0.053, 1.959, 13.295], [8.499, 0.38, 6.672], [6.005, 5.307, 8.264], [9.253, 5.872, 7.207], [7.593, 2.414, 12.072], [7.173, 3.662, 9.813], [2.183, 1.842, 8.453], [8.112, 10.235, 8.115], [0.698, 2.908, 6.533], [6.352, 8.954, 9.645], [9.8, 2.844, 7.38], [9.744, 8.706, 10.345], [1.005, 2.242, 9.528], [5.594, 0.103, 7.646], [3.117, 2.88, 14.467], [9.167, 4.25, 11.388], [1.512, 9.627, 8.122], [9.574, 9.348, 11.826], [10.091, 1.973, 8.716], [9.303, 7.19, 10.013], [4.668, 4.245, 10.328], [7.318, 10.379, 5.66], [6.704, 1.008, 9.969], [5.123, 5.277, 11.525], [8.486, 10.528, 11.713], [7.854, 5.862, 6.375], [1.434, 7.113, 6.358], [1.181, 1.426, 10.893], [2.774, 8.307, 10.096], [1.994, 0.681, 6.092], [9.397, 4.352, 7.746], [1.053, 0.968, 12.43], [0.161, 4.728, 11.06], [3.254, 1.29, 14.474], [0.002, 6.234, 10.518], [5.952, 0.496, 12.422], [5.011, 2.874, 6.457], [5.503, 6.865, 6.157], [4.252, 7.87, 6.165], [9.236, 8.14, 12.821], [2.495, 0.814, 13.133], [0.963, 3.814, 9.985], [9.069, 6.907, 8.471], [4.816, 9.271, 5.449], [0.438, 9.989, 12.393], [5.16, 6.8, 10.845], [7.643, 3.834, 11.334], [2.5, 8.381, 8.513], [2.096, 2.129, 6.848], [8.59, 2.023, 6.65], [6.504, 7.832, 10.81], [5.71, 4.23, 5.876], [5.738, 3.947, 9.141], [0.914, 5.904, 13.633], [7.814, 6.904, 10.601], [7.169, 0.948, 11.529], [1.592, 7.198, 12.935], [1.685, 7.072, 7.978], [0.053, 6.23, 6.239], [9.991, 10.393, 6.366], [1.025, 9.971, 6.592], [6.594, 4.87, 12.034], [6.66, 10.376, 8.828], [6.28, 5.552, 6.664], [3.852, 8.416, 7.632], [5.303, 1.534, 5.575], [3.381, 3.003, 6.423], [5.571, 2.79, 8.002], [1.128, 8.597, 5.763], [7.19, 8.288, 17.399], [5.718, 0.02, 6.023], [2.946, 6.941, 5.672], [0.4, 5.434, 20.608], [5.806, 9.544, 13.727], [5.763, 9.149, 22.454], [4.266, 4.125, 16.5], [9.024, 4.791, 18.679], [5.76, 3.902, 22.455], [7.633, 1.915, 14.967], [7.513, 3.576, 24.266], [7.512, 8.827, 24.267], [4.01, 5.016, 22.749], [1.795, 2.917, 16.926], [0.542, -0.05, 20.559], [1.142, 1.045, 17.322], [9.261, 9.15, 22.451], [0.519, 1.134, 24.214], [7.511, 10.265, 22.741], [0.378, 4.17, 17.756], [3.545, 3.068, 18.046], [5.496, 6.692, 20.223], [9.264, 1.176, 22.26], [4.013, 1.134, 24.213], [2.259, 3.903, 22.456], [10.213, 0.842, 15.867], [7.542, -0.033, 20.622], [4.013, 10.264, 22.742], [7.255, 7.797, 20.188], [0.51, 3.574, 24.274], [5.894, 5.919, 18.359], [0.694, 6.148, 17.369], [5.762, 6.426, 22.264], [2.261, 7.68, 23.846], [7.339, 5.202, 20.594], [2.261, 2.427, 23.841], [4.453, 10.331, 16.862], [9.262, 2.43, 23.842], [3.706, 8.944, 17.997], [2.67, 9.494, 19.567], [0.507, 8.827, 24.268], [0.511, 5.014, 22.748], [9.064, 6.219, 20.146], [2.658, 0.523, 15.826], [2.264, 1.18, 22.254], [4.171, -0.014, 20.602], [2.328, 6.091, 20.166], [4.007, 3.574, 24.27], [7.044, 4.008, 18.854], [5.826, 1.163, 20.13], [9.265, 3.899, 22.455], [7.504, 1.137, 24.211], [1.46, 7.736, 19.41], [0.518, 6.386, 24.218], [0.51, 10.266, 22.74], [3.816, 7.728, 20.231], [2.266, 6.43, 22.261], [2.26, 9.154, 22.459], [9.261, 6.426, 22.264], [7.513, 6.386, 24.219], [9.34, 7.784, 18.896], [9.461, 1.077, 20.043], [5.76, 1.176, 22.255], [4.013, 8.824, 24.267], [5.762, 7.678, 23.846], [6.033, -0.119, 18.519], [0.008, 2.232, 18.689], [9.262, 7.682, 23.843], [4.122, 5.22, 20.654], [1.219, 9.606, 17.851], [5.76, 2.429, 23.839], [7.514, 5.016, 22.746], [4.012, 6.383, 24.223], [5.286, 8.927, 15.753], [7.682, 2.336, 19.734], [4.011, 8.827, 13.112], [5.897, 7.009, 16.466], [5.014, 1.811, 17.016], [0.29, 7.929, 17.713], [3.974, 5.5, 12.649], [2.247, 4.491, 18.84], [2.915, 1.055, 18.464], [6.533, 8.349, 12.308], [1.963, 5.317, 14.735], [6.994, 3.703, 16.885], [9.994, 6.201, 14.303], [7.685, 9.292, 14.575], [3.763, 4.746, 14.697], [9.927, 3.597, 15.968], [5.559, 3.872, 14.268], [8.756, 7.755, 14.639], [5.2, 2.958, 19.359], [0.922, 4.742, 12.474], [4.44, 6.406, 15.259], [4.849, 0.871, 14.691], [6.017, 2.733, 15.632], [9.896, 8.304, 16.092], [9.513, 2.179, 14.884], [7.597, 9.229, 18.897], [9.046, 10.371, 18.503], [7.357, 6.6, 15.214], [3.21, 7.612, 11.936]]}, "run_times": ["melt and quench of 2 cells with the learned potential PET-MAD, 64 runs (171 atoms): 2,105 to 7,622 s each on 4 vCPUs (AMD EPYC, Intel Xeon).", "r²SCAN relaxation, 127 runs (171 atoms): 131 to 678 s each on 16 vCPUs (AMD EPYC, Intel Xeon).", "HSE06 single point, 4 runs (171 atoms): 549 to 724 s each on 16 vCPUs (AMD EPYC)."]}